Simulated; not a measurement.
{"formula": "SrLaMgNbO6", "space_group": "I-4", "property": "piezoelectric response", "method": {"name": "r²SCAN, from the Berry phases and stresses of strained cells, the Born charges and the vibrations at Γ, at 0 K", "program": "dft", "known_error": "In our tests of r²SCAN on three crystals like wurtzite, d₃₃ was 2 to 20% from the measured one, and a soft crystal's coefficients, or those whose electrons' and atoms' parts largely cancel, can be much further off."}, "notes": ["The remaining notes are on the crystal's structure and ground state.", "In a wide-gap oxide of Ti, V, Nb, Ta, Mo or W, the gap in r²SCAN is typically 0 to 15% below the measured edge of absorption, by our tests."], "values": {"largest_longitudinal_e_C_per_m2": null, "largest_longitudinal_d_pC_per_N": null, "largest_shear_d_pC_per_N": null, "size_of_hydrostatic_d_pC_per_N": null, "largest_longitudinal_g_mV_m_per_N": null, "largest_thickness_coupling_k2_percent": null, "largest_shear_thickness_coupling_k2_percent": null, "largest_clamped_film_e31f_C_per_m2": null, "largest_harvesting_figure_GPa": null, "e_C_per_m2": null, "d_pC_per_N": null}, "structure": {"cell": {"a": 5.595, "c": 8.054}, "sites": [["Sr", "2a", 0, 0, 0], ["La", "2b", 0, 0, 0.5], ["Mg", "2c", 0, 0.5, 0.25], ["Nb", "2d", 0, 0.5, 0.75], ["O", "4f", 0, 0.5, 0.5041], ["O", "8g", 0.1883, 0.1996, 0.7405]], "relaxed_in": "r²SCAN", "starting_structure": "a calculated one from the Alexandria database"}, "ground_state": {"method": "r²SCAN", "program": "dft", "energy_above_hull_meV_per_atom": 1, "magnetic_order": "none"}, "notes_on_the_results": {"notes": ["No reliable coefficients were found. A vibration at Γ is imaginary, at 85i cm⁻¹, so in r²SCAN the crystal would distort, unless zero-point motion or heat holds it. The response to a strain is given only at a minimum. That vibration's kinetic energy is 85% O and 12% La."]}, "run_times": {"this_property": ["r²SCAN DFPT Γ-point phonons, permittivity and Born charges with their ground state (10 atoms, 4×4×4 k-mesh, further k-points of its own for the field's response): 21 s on 16 vCPUs (AMD EPYC)."]}}